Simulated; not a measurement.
{"formula": "C9H9NO2", "space_group": "P-1", "property": "spin–orbit splittings at the band edges", "method": {"name": "r²SCAN with spin–orbit coupling", "program": "dft", "known_error": "In our tests on 11 semiconductors with no atom heavier than tellurium, r²SCAN's split-off energies were typically 5% under the measured ones (in Carrier and Wei, arXiv:cond-mat/0403409), while its gaps are usually too narrow, and its spin splittings have had only one test against measurement (Sakano et al., arXiv:1205.3005)."}, "notes": ["The bands, and so the gap, were made self-consistent with spin–orbit coupling, with no atom moved.", "The crystal has an inversion, which with time reversal keeps every level twofold, so no band's spins are split.", "Coordinates of k are in the reciprocal axes of the conventional cell.", "The remaining notes are on the crystal's structure and ground state.", "In a crystal of molecules, the gap in r²SCAN+rVV10 was typically 35 to 45% narrower than by G₀W₀ in our tests."], "structure": {"cell": {"a": 7.076, "b": 7.617, "c": 8.283, "alpha": 104.44, "beta": 115.01, "gamma": 101.88}, "sites": [["C", "2i", 0.0157, 0.0113, 0.2498], ["C", "2i", 0.1402, 0.3458, 0.7226], ["C", "2i", 0.1529, 0.3311, 0.8914], ["C", "2i", 0.2271, 0.5268, 0.7197], ["C", "2i", 0.2526, 0.5008, 0.054], ["C", "2i", 0.29, 0.5271, 0.2512], ["C", "2i", 0.3279, 0.6966, 0.8818], ["C", "2i", 0.3375, 0.6784, 0.0477], ["C", "2i", 0.4308, 0.8287, 0.2406], ["H", "2i", 0.0693, 0.1249, 0.2046], ["H", "2i", 0.0614, 0.2175, 0.5926], ["H", "2i", 0.1135, 0.9687, 0.7156], ["H", "2i", 0.1582, 0.0122, 0.3746], ["H", "2i", 0.1337, 0.4759, 0.2513], ["H", "2i", 0.2133, 0.5333, 0.5859], ["H", "2i", 0.3959, 0.4489, 0.3155], ["H", "2i", 0.3977, 0.8351, 0.878], ["H", "2i", 0.431, 0.8129, 0.4868], ["O", "2i", 0.0741, 0.1654, 0.9115], ["O", "2i", 0.4795, 0.9941, 0.7066], ["N", "2i", 0.401, 0.7356, 0.3524]], "relaxed_in": "r²SCAN+rVV10", "starting_structure": "a measured one from the Crystallography Open Database"}, "values": {"r²SCAN_gap_without_the_coupling_eV": 3.28, "r²SCAN_gap_with_the_coupling_eV": 3.28, "valence_top_at": "zone-boundary point k = (0.5, −0.5, 0)", "conduction_bottom_at": "zone-boundary point k = (0.5, −0.5, 0)", "valence_spin_splitting_meV": 0, "valence_spin_splitting_coefficient_α_eV_Å": 0, "conduction_spin_splitting_meV": 0, "conduction_spin_splitting_coefficient_α_eV_Å": 0}, "ground_state": {"method": "r²SCAN+rVV10", "program": "dft", "energy_above_hull_meV_per_atom": 183, "magnetic_order": "none"}, "notes_on_the_results": {"notes": ["Without the coupling, neither edge is a threefold level that lies clear of the other bands, so no split-off energy is given.", "The remaining notes are on the crystal's structure and ground state.", "Its volume ends 5% smaller than in the measured structure from which it began. The calculation leaves out thermal and zero-point expansion."]}, "run_times": {"this_property": ["r²SCAN single point, 2 runs (42 atoms): 5 s (36 k-points) and 22 s (120 k-points) on 16 vCPUs.", "r²SCAN single point with band energies, 2 runs (42 atoms, 36 k-points): 8 s (bands at 7 k-points) and 19 s (bands at 124 k-points) on 16 vCPUs (Intel Xeon).", "r²SCAN+SOC single point with band energies (42 atoms, 36 k-points, with a search for the band edges over many further k-points): 33 s on 16 vCPUs (Intel Xeon).", "Together these used 23 vCPU-minutes."]}}